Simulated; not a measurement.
{"series": "Responses to fields and strains: GaN with 8 X on cation sites, in a cell of 48 formula units, as a film at +2% strain", "what_changes": "the element X", "about": "These values are gathered from the members' own records, and the series may have further members that aren't given here. A pair of members is compared in the methods that have both. The methods disagree on it if two put it in opposite orders, each by more than any stated margin, and it's otherwise too close to tell if one is within that margin. Signs are counted likewise. A percentage is null where the mean size is within the margin. Agreement between methods doesn't show that they're right.", "quantities": [{"quantity": "the wurtzite phase's static permittivity along c", "methods_and_checks": ["DFT, for one domain at 0 K, from structures that the learned potential PET-MAD proposed. Each functional has its own relaxations. Against measurements, the static permittivity of stress-free cells in r²SCAN+rVV10 had errors of +0 to +1% (2 values) in GaN."], "members": [{"member": "Sc", "r²SCAN+rVV10": 12.49, "r²SCAN": 12.54, "PBEsol": 13.24, "LDA": 12.81}, {"member": "B", "r²SCAN+rVV10": 11.06, "r²SCAN": 11.12, "PBEsol": 11.68, "LDA": 11.28}, {"member": "Y", "r²SCAN+rVV10": 13.33, "r²SCAN": 13.42, "PBEsol": 14.23, "LDA": 13.72}, {"member": "Gd", "r²SCAN+rVV10": 13.35, "r²SCAN": 13.44, "PBEsol": 14.23, "LDA": 13.73}, {"member": "La", "r²SCAN+rVV10": 14.72, "r²SCAN": 14.87, "PBEsol": 15.83, "LDA": 15.25}, {"member": "Lu", "r²SCAN+rVV10": 12.47, "r²SCAN": 12.52, "PBEsol": 13.23, "LDA": 12.75}, {"member": "In", "r²SCAN+rVV10": 11.52, "r²SCAN": 11.6, "PBEsol": 12.36, "LDA": 11.76}], "agreement": {"margin": 0.05, "all methods": {"on_each_member's_sign": {"agree": 7, "disagree": 0}, "on_each_pair's_order": {"agree": 19, "disagree": 0, "too_close_to_tell": 2}}, "r²SCAN against r²SCAN+rVV10": {"on_each_member's_sign": {"agree": 7, "disagree": 0}, "on_each_pair's_order": {"agree": 19, "disagree": 0, "too_close_to_tell": 2}, "mean_difference": 0.0814, "mean_absolute_difference_as_percent_of_the_mean_size": 0.6, "mean_absolute_difference_in_changes_between_members_as_percent_of_their_mean_size": 2.6}, "PBEsol against r²SCAN+rVV10": {"on_each_member's_sign": {"agree": 7, "disagree": 0}, "on_each_pair's_order": {"agree": 19, "disagree": 0, "too_close_to_tell": 2}, "mean_difference": 0.837, "mean_absolute_difference_as_percent_of_the_mean_size": 6.6, "mean_absolute_difference_in_changes_between_members_as_percent_of_their_mean_size": 12.2}, "LDA against r²SCAN+rVV10": {"on_each_member's_sign": {"agree": 7, "disagree": 0}, "on_each_pair's_order": {"agree": 19, "disagree": 0, "too_close_to_tell": 2}, "mean_difference": 0.337, "mean_absolute_difference_as_percent_of_the_mean_size": 2.7, "mean_absolute_difference_in_changes_between_members_as_percent_of_their_mean_size": 8.6}}}, {"quantity": "the wurtzite phase's e33, in C/m²", "methods_and_checks": ["DFT, for one domain at 0 K, from structures that the learned potential PET-MAD proposed. Each functional has its own relaxations. This quantity wasn't checked against measurements in GaN."], "members": [{"member": "Sc", "r²SCAN+rVV10": 1.68, "r²SCAN": 1.59, "PBEsol": 1.64, "LDA": 1.74}, {"member": "B", "r²SCAN+rVV10": 0.95, "r²SCAN": 0.88, "PBEsol": 0.97, "LDA": 1.05}, {"member": "Y", "r²SCAN+rVV10": 1.73, "r²SCAN": 1.67, "PBEsol": 1.76, "LDA": 1.84}, {"member": "Gd", "r²SCAN+rVV10": 1.58, "r²SCAN": 1.51, "PBEsol": 1.61, "LDA": 1.69}, {"member": "La", "r²SCAN+rVV10": 1.16, "r²SCAN": 1.1, "PBEsol": 1.23, "LDA": 1.28}, {"member": "Lu", "r²SCAN+rVV10": 1.71, "r²SCAN": 1.63, "PBEsol": 1.69, "LDA": 1.77}, {"member": "In", "r²SCAN+rVV10": 1.15, "r²SCAN": 1.09, "PBEsol": 1.09, "LDA": 1.15}], "agreement": {"margin": 0.015, "all methods": {"on_each_member's_sign": {"agree": 7, "disagree": 0}, "on_each_pair's_order": {"agree": 20, "disagree": 0, "too_close_to_tell": 1}}, "r²SCAN against r²SCAN+rVV10": {"on_each_member's_sign": {"agree": 7, "disagree": 0}, "on_each_pair's_order": {"agree": 20, "disagree": 0, "too_close_to_tell": 1}, "mean_difference": -0.07, "mean_absolute_difference_as_percent_of_the_mean_size": 4.9, "mean_absolute_difference_in_changes_between_members_as_percent_of_their_mean_size": 3.5}, "PBEsol against r²SCAN+rVV10": {"on_each_member's_sign": {"agree": 7, "disagree": 0}, "on_each_pair's_order": {"agree": 20, "disagree": 0, "too_close_to_tell": 1}, "mean_difference": 0.00429, "mean_absolute_difference_as_percent_of_the_mean_size": 2.7, "mean_absolute_difference_in_changes_between_members_as_percent_of_their_mean_size": 14.6}, "LDA against r²SCAN+rVV10": {"on_each_member's_sign": {"agree": 7, "disagree": 0}, "on_each_pair's_order": {"agree": 20, "disagree": 0, "too_close_to_tell": 1}, "mean_difference": 0.08, "mean_absolute_difference_as_percent_of_the_mean_size": 5.6, "mean_absolute_difference_in_changes_between_members_as_percent_of_their_mean_size": 12.8}}}, {"quantity": "the wurtzite phase's d33 with its plane clamped, in pm/V", "methods_and_checks": ["DFT, for one domain at 0 K, from structures that the learned potential PET-MAD proposed. Each functional has its own relaxations. This quantity wasn't checked against measurements in GaN."], "members": [{"member": "Sc", "r²SCAN+rVV10": 6.26, "r²SCAN": 5.94, "PBEsol": 6.46, "LDA": 6.49}, {"member": "B", "r²SCAN+rVV10": 2.33, "r²SCAN": 2.19, "PBEsol": 2.5, "LDA": 2.55}, {"member": "Y", "r²SCAN+rVV10": 6.73, "r²SCAN": 6.54, "PBEsol": 7.37, "LDA": 7.2}, {"member": "Gd", "r²SCAN+rVV10": 5.97, "r²SCAN": 5.77, "PBEsol": 6.56, "LDA": 6.42}, {"member": "La", "r²SCAN+rVV10": 4.29, "r²SCAN": 4.12, "PBEsol": 4.91, "LDA": 4.77}, {"member": "Lu", "r²SCAN+rVV10": 6.57, "r²SCAN": 6.29, "PBEsol": 6.87, "LDA": 6.76}, {"member": "In", "r²SCAN+rVV10": 3.57, "r²SCAN": 3.4, "PBEsol": 3.56, "LDA": 3.51}], "agreement": {"margin": 0.05, "all methods": {"on_each_member's_sign": {"agree": 7, "disagree": 0}, "on_each_pair's_order": {"agree": 20, "disagree": 1}}, "r²SCAN against r²SCAN+rVV10": {"on_each_member's_sign": {"agree": 7, "disagree": 0}, "on_each_pair's_order": {"agree": 21, "disagree": 0}, "mean_difference": -0.21, "mean_absolute_difference_as_percent_of_the_mean_size": 4.1, "mean_absolute_difference_in_changes_between_members_as_percent_of_their_mean_size": 3.7}, "PBEsol against r²SCAN+rVV10": {"on_each_member's_sign": {"agree": 7, "disagree": 0}, "on_each_pair's_order": {"agree": 20, "disagree": 1}, "mean_difference": 0.359, "mean_absolute_difference_as_percent_of_the_mean_size": 7.1, "mean_absolute_difference_in_changes_between_members_as_percent_of_their_mean_size": 15.3}, "LDA against r²SCAN+rVV10": {"on_each_member's_sign": {"agree": 7, "disagree": 0}, "on_each_pair's_order": {"agree": 21, "disagree": 0}, "mean_difference": 0.283, "mean_absolute_difference_as_percent_of_the_mean_size": 5.9, "mean_absolute_difference_in_changes_between_members_as_percent_of_their_mean_size": 11.4}}}, {"quantity": "the wurtzite phase's thickness coupling kt², in %", "methods_and_checks": ["DFT, for one domain at 0 K, from structures that the learned potential PET-MAD proposed. Each functional has its own relaxations. This quantity wasn't checked against measurements in GaN."], "members": [{"member": "Sc", "r²SCAN+rVV10": 8.7, "r²SCAN": 7.8, "PBEsol": 8.3, "LDA": 9.0}, {"member": "B", "r²SCAN+rVV10": 2.2, "r²SCAN": 1.9, "PBEsol": 2.3, "LDA": 2.6}, {"member": "Y", "r²SCAN+rVV10": 9.0, "r²SCAN": 8.4, "PBEsol": 9.4, "LDA": 9.8}, {"member": "Gd", "r²SCAN+rVV10": 7.4, "r²SCAN": 6.8, "PBEsol": 7.8, "LDA": 8.2}, {"member": "La", "r²SCAN+rVV10": 3.7, "r²SCAN": 3.3, "PBEsol": 4.1, "LDA": 4.3}, {"member": "Lu", "r²SCAN+rVV10": 9.2, "r²SCAN": 8.5, "PBEsol": 9.0, "LDA": 9.6}, {"member": "In", "r²SCAN+rVV10": 3.9, "r²SCAN": 3.5, "PBEsol": 3.4, "LDA": 3.7}], "agreement": {"margin": 0.15, "all methods": {"on_each_member's_sign": {"agree": 7, "disagree": 0}, "on_each_pair's_order": {"agree": 19, "disagree": 2}}, "r²SCAN against r²SCAN+rVV10": {"on_each_member's_sign": {"agree": 7, "disagree": 0}, "on_each_pair's_order": {"agree": 20, "disagree": 0, "too_close_to_tell": 1}, "mean_difference": -0.557, "mean_absolute_difference_as_percent_of_the_mean_size": 8.8, "mean_absolute_difference_in_changes_between_members_as_percent_of_their_mean_size": 7.1}, "PBEsol against r²SCAN+rVV10": {"on_each_member's_sign": {"agree": 7, "disagree": 0}, "on_each_pair's_order": {"agree": 19, "disagree": 2}, "mean_difference": 0.0286, "mean_absolute_difference_as_percent_of_the_mean_size": 5.4, "mean_absolute_difference_in_changes_between_members_as_percent_of_their_mean_size": 13.5}, "LDA against r²SCAN+rVV10": {"on_each_member's_sign": {"agree": 7, "disagree": 0}, "on_each_pair's_order": {"agree": 19, "disagree": 2}, "mean_difference": 0.443, "mean_absolute_difference_as_percent_of_the_mean_size": 7.9, "mean_absolute_difference_in_changes_between_members_as_percent_of_their_mean_size": 11.5}}}, {"quantity": "the wurtzite phase's C33, in GPa", "methods_and_checks": ["DFT, for one domain at 0 K, from structures that the learned potential PET-MAD proposed. Each functional has its own relaxations. Against measurements, the stiffness of stress-free cells in r²SCAN+rVV10 had errors of −2 to +5% (5 values) in GaN."], "members": [{"member": "Sc", "r²SCAN+rVV10": 268.0, "r²SCAN": 268.0, "PBEsol": 253.0, "LDA": 268.0}, {"member": "B", "r²SCAN+rVV10": 408.0, "r²SCAN": 404.0, "PBEsol": 389.0, "LDA": 414.0}, {"member": "Y", "r²SCAN+rVV10": 257.0, "r²SCAN": 255.0, "PBEsol": 240.0, "LDA": 256.0}, {"member": "Gd", "r²SCAN+rVV10": 264.0, "r²SCAN": 262.0, "PBEsol": 246.0, "LDA": 263.0}, {"member": "La", "r²SCAN+rVV10": 270.0, "r²SCAN": 267.0, "PBEsol": 251.0, "LDA": 269.0}, {"member": "Lu", "r²SCAN+rVV10": 261.0, "r²SCAN": 260.0, "PBEsol": 245.0, "LDA": 261.0}, {"member": "In", "r²SCAN+rVV10": 323.0, "r²SCAN": 320.0, "PBEsol": 307.0, "LDA": 329.0}], "agreement": {"margin": 1.5, "all methods": {"on_each_member's_sign": {"agree": 7, "disagree": 0}, "on_each_pair's_order": {"agree": 19, "disagree": 1, "too_close_to_tell": 1}}, "r²SCAN against r²SCAN+rVV10": {"on_each_member's_sign": {"agree": 7, "disagree": 0}, "on_each_pair's_order": {"agree": 20, "disagree": 0, "too_close_to_tell": 1}, "mean_difference": -2.14, "mean_absolute_difference_as_percent_of_the_mean_size": 0.7, "mean_absolute_difference_in_changes_between_members_as_percent_of_their_mean_size": 2.9}, "PBEsol against r²SCAN+rVV10": {"on_each_member's_sign": {"agree": 7, "disagree": 0}, "on_each_pair's_order": {"agree": 19, "disagree": 1, "too_close_to_tell": 1}, "mean_difference": -17.1, "mean_absolute_difference_as_percent_of_the_mean_size": 5.9, "mean_absolute_difference_in_changes_between_members_as_percent_of_their_mean_size": 3.4}, "LDA against r²SCAN+rVV10": {"on_each_member's_sign": {"agree": 7, "disagree": 0}, "on_each_pair's_order": {"agree": 20, "disagree": 0, "too_close_to_tell": 1}, "mean_difference": 1.29, "mean_absolute_difference_as_percent_of_the_mean_size": 0.7, "mean_absolute_difference_in_changes_between_members_as_percent_of_their_mean_size": 6.2}}}]}